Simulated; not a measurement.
{"formula": "Al2SbAs", "space_group": "P-4m2", "property": "a dopant's or impurity's charge states, levels and formation energy", "of": {"defect": "interstitial H"}, "series": ["Guests between the atoms in Al2SbAs (P-4m2)", "H between the atoms in different crystals"], "results": {"r²SCAN+rVV10": {"method": {"name": "r²SCAN+rVV10 supercell at one k-point, searched from several starting structures in PBEsol, corrected for its size, and set against HSE06's band edges, with the energies of the states that are stable or nearly so from a larger supercell of 96 atoms at four k-points", "program": "VASP 6.6.1 for the supercells and the alignment of the band edges, and our DFT code for the host's permittivities, gap in HSE06 and competing phases, with our own scripts for the search, the relaxations and the size correction", "known_error": "As it's run here, 10 levels of interstitial hydrogen were 0.07 eV from measured ones on average, or 25% of their mean depth, and mostly too deep. The tests of the method as it's run here weren't blind: the calculation, and our rules for which values count, were refined after results on those cases had been seen, though nothing was fitted to them. With earlier builds and no larger supercell, a blind test passed our mark on hydrogen in eight semiconductors, whose depths were 0.07 eV from measured ones on average (17% of the mean depth). Formation energies were checked only for 8 interstitial 3d metals in Si, and were 0.43 eV (16%) from measured ones on average, and mostly too low.", "formation_energies": "They are VASP's, all raised by 0.03 eV, which is our DFT code's difference from it on single points at a charge of −1, each with its own elements. That is because VASP's PAW files here are lighter."}, "values": {"host_band_gap_in_HSE06_eV": 1.33, "stable_charges": [1, -1], "transition_levels": [{"charges": "+1/-1", "above_valence_band_eV": 0.59, "below_conduction_band_eV": 0.74}], "formation_energy_with_fermi_level_at_valence_band_top_eV": {"+1": 1.29, "0": 2.05, "-1": 2.47}, "formation_energy_with_fermi_level_in_mid_gap_eV": 1.81, "growth_for_these_energies": {"favours_the_defect": "most", "chemical_potentials_from_elements_at_0_K_eV": {"H": -0.71}, "in_equilibrium_with": ["H₂ gas at 1000 K and 1 bar"]}}, "bader_charges": {"method": "Bader's partition of r²SCAN+rVV10's density in our DFT code, on VASP's structures and spins, in units of e. They are usually much smaller than formal charges.", "by_the_cell's_charge": {"+1": {"guest": -0.42, "nearest_neighbours": [{"element": "As", "count": 1, "mean_charge": -1.11, "in_the_perfect_crystal": -2.06}]}, "−1": {"guest": -0.78, "nearest_neighbours": [{"element": "Al", "count": 1, "mean_charge": 2.07, "in_the_perfect_crystal": 1.98}]}}}, "second_code": {"method": "Our DFT code repeated the stable states in r²SCAN+rVV10 as single points on VASP's structures and spins, with its own PAW files and its own energies of the elements. It then searched each for a lower electronic state, with the spin free and the atoms held. The structures, the band edges, any change in a larger supercell and any hydrogen-like estimate are taken from the first calculation, so those aren't checked.", "levels_above_valence_band": {"(+1/−1)": {"VASP_eV": 0.59, "dft_eV": 0.61, "difference_as_percent_of_the_gap": 1.7}}, "formation_energy_from_the_elements_in_mid_gap": {"dft_eV": 1.1, "difference_as_percent": 2.6}, "search_by_charge": {"+1": "It found no state more than 0.05 eV lower.", "−1": "It found no state more than 0.05 eV lower."}}}, "HSE06": {"method": {"name": "HSE06 supercell at one k-point, with the atoms relaxed from where r²SCAN+rVV10 left them after a search in PBEsol, and corrected for its size, with r²SCAN+rVV10's changes of energy in a larger supercell of 96 atoms at four k-points", "program": "Our DFT code, after the semilocal runs in VASP 6.6.1, with our own scripts for the search, the relaxations and the size correction", "known_error": "As it's run here, 10 levels of interstitial hydrogen were 0.06 eV from measured ones on average, or 23% of their mean depth. The tests of the method as it's run here weren't blind: the calculation, and our rules for which values count, were refined after results on those cases had been seen, though nothing was fitted to them. With an earlier build of VASP, no larger supercell and the atoms held, a blind test passed our mark on hydrogen in eight semiconductors, whose depths were 0.09 eV from measured ones on average (20% of the mean depth)."}, "values": {"host_band_gap_eV": 1.34, "stable_charges": [1, -1], "transition_levels": [{"charges": "+1/-1", "above_valence_band_eV": 0.6, "below_conduction_band_eV": 0.75}]}}, "DD-RSH-CAM": {"method": {"name": "DD-RSH-CAM supercell at one k-point, with the atoms relaxed from where r²SCAN+rVV10 left them after a search in PBEsol, and corrected for its size, with r²SCAN+rVV10's changes of energy in a larger supercell of 96 atoms at four k-points", "program": "Our DFT code, after the semilocal runs in VASP 6.6.1, with our own scripts for the search, the relaxations and the size correction", "known_error": "As it's run here, 10 levels of interstitial hydrogen were 0.18 eV from measured ones on average, or 67% of their mean depth, and mostly too deep. We count that as a miss. The tests of the method as it's run here weren't blind: the calculation, and our rules for which values count, were refined after results on those cases had been seen, though nothing was fitted to them. With an earlier build of VASP, no larger supercell and the atoms held, a blind test passed our mark on hydrogen in eight semiconductors, whose depths were 0.13 eV from measured ones on average (29% of the mean depth)."}, "values": {"host_band_gap_eV": 1.42, "stable_charges": [1, -1], "transition_levels": [{"charges": "+1/-1", "above_valence_band_eV": 0.63, "below_conduction_band_eV": 0.79}]}}}, "formation_energy_from_the_elements_in_mid_gap": {"about": "The guest comes from its element at 0 K, and any atom that it replaces returns to its own, so no compound limits their chemical potentials. The Fermi level is in the middle of HSE06's gap, and each method has its own lowest charge there. The elements have r²SCAN's structures and magnetic orders in each method, but for weak moments and moves worth under 0.05 eV, and any change that r²SCAN found in a larger supercell is added in each. Unless it's noted otherwise, the r²SCAN and rev-vdW-DF2 values are VASP's, shifted by our DFT code's difference from it on single points in r²SCAN. The HSE06 value comes from the same code and supercells as its levels, with no dispersion forces. The rev-vdW-DF2 value comes from single points in VASP on r²SCAN's structures and spins, at each charge within 0.5 eV of the lowest in r²SCAN. HSE06's and rev-vdW-DF2's formation energies haven't been checked against measurements.", "r²SCAN+rVV10": {"program": "VASP, shifted towards our DFT code", "charge": -1, "energy_eV": 1.1}, "HSE06": {"program": "our DFT code", "charge": -1, "energy_eV": 1.11, "by_charge_with_fermi_level_at_valence_band_top_eV": {"+1": 0.59, "−1": 1.79}}, "rev-vdW-DF2": {"program": "VASP, shifted towards our DFT code", "charge": -1, "energy_eV": 0.99}, "agreement": {"on_the_sign": "they agree", "spread_eV": 0.12, "spread_as_percent_of_the_mean_size": 11}}, "explaining_quantities": {"about": "These are for the first supercell, and the charges that came out stable, except those whose energy is only an estimate. Each functional relaxes from the last one's structure, and stops once it's predicted to gain under 8 meV more (16 in r²SCAN, after its first step), so distances may be a few hundredths of an Å off its own minimum, or still the last one's. One k-point can split bonds that should be equal, by as much as 6% for a soft centre in a narrow gap, and so a splitting of that size doesn't show a real distortion. A guest's move off its site may be false too. Orbitals are Kohn–Sham ones at the supercell's one k-point, which misses the band edges, and count from that functional's own valence-band top with no correction for the cell's charge, so they aren't transition levels. The nearest atoms needn't all be bonded.", "host_band_edges_on_r²SCAN+rVV10's_structure_with_the_mean_potentials_aligned": {"r²SCAN+rVV10": {"valence_band_top_eV": 0.0, "conduction_band_bottom_eV": 1.02}, "HSE06": {"valence_band_top_eV": -0.25, "conduction_band_bottom_eV": 1.08}}, "host_static_permittivity_in_r²SCAN_principal_values": [11.1, 11.1, 11.2], "r²SCAN+rVV10": {"moments_and_shares": "within VASP's atomic spheres", "by_charge": {"+1": {"nearest_atoms_Å": {"As": [1.52], "Al": [1.93, 3.09, 3.21]}, "largest_move_of_a_host_atom_Å": 0.56, "the_cell's_moment_μB": 0, "highest_filled_orbital": {"eV": -0.38, "percent_on_the_guest": 0}, "lowest_empty_orbital": {"eV": 1.28, "percent_on_the_guest": 3}}, "-1": {"nearest_atoms_Å": {"Al": [1.77, 2.34, 2.37, 2.66]}, "largest_move_of_a_host_atom_Å": 0.51, "the_cell's_moment_μB": 0, "highest_filled_orbital": {"eV": -0.21, "percent_on_the_guest": 0}, "lowest_empty_orbital": {"eV": 1.6, "percent_on_the_guest": 1}}}}, "HSE06": {"moments_and_shares": "Hirshfeld's and Voronoi's, in our DFT code", "by_charge": {"+1": {"nearest_atoms_Å": {"As": [1.55], "Al": [1.95, 3.09], "Sb": [3.23]}, "largest_move_of_a_host_atom_Å": 0.58, "the_cell's_moment_μB": 0, "highest_filled_orbital": {"eV": -0.42, "percent_on_the_guest": 0}, "lowest_empty_orbital": {"eV": 1.66, "percent_on_the_guest": 8}}, "-1": {"nearest_atoms_Å": {"Al": [1.78, 2.34, 2.38, 2.64]}, "largest_move_of_a_host_atom_Å": 0.53, "the_cell's_moment_μB": 0, "highest_filled_orbital": {"eV": -0.26, "percent_on_the_guest": 1}, "lowest_empty_orbital": {"eV": 1.95, "percent_on_the_guest": 1}}}}, "DD-RSH-CAM": {"moments_and_shares": "Hirshfeld's and Voronoi's, in our DFT code", "by_charge": {"+1": {"nearest_atoms_Å": {"As": [1.55], "Al": [1.94, 3.09], "Sb": [3.23]}, "largest_move_of_a_host_atom_Å": 0.57, "the_cell's_moment_μB": 0, "highest_filled_orbital": {"eV": -0.41, "percent_on_the_guest": 0}, "lowest_empty_orbital": {"eV": 1.73, "percent_on_the_guest": 8}}, "-1": {"nearest_atoms_Å": {"Al": [1.78, 2.34, 2.38, 2.64]}, "largest_move_of_a_host_atom_Å": 0.53, "the_cell's_moment_μB": 0, "highest_filled_orbital": {"eV": -0.25, "percent_on_the_guest": 0}, "lowest_empty_orbital": {"eV": 2.01, "percent_on_the_guest": 1}}}}}, "structure": {"host": {"relaxed_in": "r²SCAN+rVV10", "relaxed_by": "our DFT code", "cell": {"a": 4.179, "c": 5.918}, "sites": [["Al", "2g", 0, 0.5, 0.2691], ["Sb", "1a", 0, 0, 0], ["As", "1c", 0.5, 0.5, 0.5]], "starting_structure": "an ordered model of a disordered alloy, made by putting other elements into a structure from the Materials Project or the Crystallography Open Database and relaxing it with the learned potential PET-OMat"}, "defect_in_r²SCAN+rVV10": {"supercell_vectors_Å": [[-4.179, -8.358, -5.918], [4.179, -8.358, 5.918], [-8.358, 4.179, 5.918]], "the_16_nearest_atoms_from_the_guest_by_charge_Å": {"+1": [["As", 0.09, 1.1, -1.05], ["Al", 0.11, -1.77, 0.78], ["Al", 0.11, 3.04, 0.53], ["Al", -2.08, 0.84, -2.29], ["Sb", -2.04, -1.3, 2.13], ["Al", 2.28, 0.81, -2.26], ["Sb", 2.26, -1.28, 2.12], ["As", 0.11, -3.47, -0.93], ["Sb", -1.99, 2.89, 2.09], ["Sb", 2.2, 2.89, 2.09], ["Al", -1.95, 0.81, 3.7], ["As", -4.09, 0.81, -0.85], ["Al", -4.08, -1.3, 0.47], ["Al", 2.18, 0.82, 3.7], ["As", 4.31, 0.8, -0.84], ["Sb", -1.99, -1.28, -3.82]], "-1": [["Al", 1.42, -0.01, 1.06], ["Al", -0.23, 1.94, -1.29], ["Al", -0.22, -1.98, -1.29], ["Al", -2.29, 0.0, 1.36], ["As", 1.89, 2.18, -0.02], ["As", 1.89, -2.2, -0.02], ["Sb", -0.27, -0.02, -3.04], ["Sb", -0.29, 0.01, 3.06], ["As", -2.35, -2.09, 0.01], ["As", -2.35, 2.09, 0.01], ["Sb", 3.7, 0.0, 2.81], ["Al", 3.95, 2.1, -1.38], ["Al", 3.95, -2.13, -1.38], ["Al", 1.85, 4.23, 1.36], ["Al", 1.85, -4.25, 1.35], ["Sb", 3.92, -0.01, -2.95]]}}}, "notes": {"on all the methods": ["Charges from +1 to −1 were calculated, in a supercell of 48 atoms whose images lie 11.1 Å apart. There, at one mean-value k-point, away from Γ, VASP relaxed 94 defect structures with PBEsol, and then, with r²SCAN+rVV10, the best at each charge that the defect held. A relaxation stops, often at its first step in the second functional, once it is predicted to gain under 4 meV more in the first or 8 meV in the second (16 after its first step), and that gain is counted. One that runs out of steps may have up to 50 meV left. The size correction (after Kumagai and Oba) uses a static permittivity of 11.1 to 11.2 by axis. Of the structures in PBEsol, 72 began from random places, at charges of +1, 0 and −1. An earlier best structure at each such charge was also relaxed further in PBEsol, towards a tolerance of 0.2 meV. Where PBEsol left other forms near the best there, the lowest few were relaxed in r²SCAN+rVV10 too. Last, five in PBEsol began from the best structure of a nearby charge. That stage found no clearly lower state that is counted. Since the first supercell's size can decide between close structures, three more of them, at a charge of −1, were relaxed in r²SCAN+rVV10 in a larger one too. No clearly lower state came of that.", "Only its likeliest places and some random ones were calculated, so a lower one may have been missed.", "Only the nearest neighbours are listed, so longer bonds may be left out.", "Every value leaves out spin–orbit coupling, which in r²SCAN+rVV10 narrows the host's gap by 0.17 eV (17%).", "The host was relaxed with its symmetry kept. On a coarser k-mesh that both codes took, VASP's gap with the supercell's PAW files differs from our DFT code's in HSE06 by +0.025 eV (+1.9%), and in DD-RSH-CAM by +0.101 eV (+7.2%). The conduction-band bottom is set by our DFT code's gap, so depths below it from VASP's cells would change by as much against VASP's own.", "DD-RSH-CAM's share of exact exchange comes from the electronic permittivity in r²SCAN, and wasn't made self-consistent. Fitted to the screening in the random-phase approximation on r²SCAN's bands, its inverse range is 1.17 Å⁻¹.", "The search can still miss a lower structure. In 91 settled defects of a random sample, twelve further random starting structures at each charge that they held lowered the least energy at some Fermi level by over 0.1 eV in 11, in r²SCAN's first supercell. The median of those falls was 0.4 eV (17% of the gap), and the largest 1.9 eV. Counting unstable charges too, 27 of 424 states fell by over 0.1 eV. This record's search had one more round than was tested there, and how often that still misses a structure wasn't measured.", "To scale any error here, 0.1 eV is 7.5% of this crystal's gap in HSE06. The tests and other runs of ours that the methods' notes cite mostly used earlier builds of the programs."], "on r²SCAN+rVV10": ["Aligned by the mean electrostatic potential, HSE06's valence-band top lies 0.25 eV below r²SCAN+rVV10's, and its conduction-band bottom 0.06 eV above r²SCAN+rVV10's, whose gap is 1.02 eV with the supercell's settings. Unless it is said below, a deep level stays put while those edges move, so its depth changes by that edge's shift.", "With r²SCAN+rVV10, VASP also relaxed the states that are stable or nearly so in a larger supercell, of 96 atoms whose images lie 14.5 Å apart, and corrected them likewise. That changed their energies by −0.01 eV at +1 and −0.03 eV at −1. In that cell they and the perfect crystal were last relaxed with four k-points in place of one, which by itself changed their energies by up to 0.01 eV. One more state was run in that cell, but at a charge of 0, a carrier that was held in the first cell didn't stay localised there by our test, which can be too strict, so its energy is less sure. The results include those changes, while the structures and the relaxation that follows a capture are the first cell's. Any other charge takes the change of the nearest one that was repeated. Counting from the valence-band top, the first cell alone gave (+1/−1) at 0.60 eV.", "The level (+1/−1) takes more than one electron at once (negative U), and there the charge 0 lies 0.17 eV higher.", "At a charge of +1, it has 1 As at 1.52 Å. At a charge of −1, it has 1 Al at 1.77 Å.", "The following capture's numbers are only for information, and aren't settled, since a carrier didn't stay localised in the larger supercell. At a charge of 0 the defect can capture a hole from the valence-band top, which frees 0.76 eV. The atoms then rearrange, by 8.5 amu^½ Å in mass-weighted distance, and give 0.86 eV to phonons, which is more than that, so it gives off no light. An atom moves by 1.5 Å or more, even to the nearest copy of the final structure. Any error in HSE06's gap passes into these energies. So this capture's relaxation probably includes a step from one well to another, which one pair of parabolas doesn't describe, and no phonon energy, Huang–Rhys factor, barrier or width is given. This capture is at the level (+1/0), 0.76 eV above the valence-band top and 0.57 eV below the conduction-band bottom. That isn't among the levels above, since the state at a charge of 0 misses being stable by 0.17 eV where it comes nearest. In that state, with one unpaired electron and 69% of the atoms' spin on three Sb, it has 2 Al at 1.78 to 1.85 Å.", "H₂ is taken as no richer than at 1000 K and 1 bar, and all else is at 0 K.", "The chemical potentials rest on energies at 0 K in r²SCAN+rVV10, by our DFT code, of the elements, the host and any competing phases, each relaxed within its symmetry and searched for lower magnetic states in small cells. Those phases were picked from lists of known and predicted crystals by earlier calculations and learned potentials' estimates, so one may have been missed. Unmeasured cells that seem to be only the host with a little of the guest weren't counted."], "on HSE06": ["Our DFT code then relaxed the perfect cell and three of the defect's structures in HSE06, on the same lattice but without dispersion forces. The perfect cell's atoms moved by up to 0.01 Å, which gained 0.01 eV, and the defect's structures were given the same moves beforehand. The valence-band top and the gap of 1.34 eV are HSE06's by our DFT code for the crystal's own cell, whose atoms were relaxed likewise, but on a k-mesh and with its symmetry kept. That widened the gap by 0.01 eV.", "At each structure's end our DFT code searched for a lower electronic state, with the net spin free. The atoms were held in that search, so it can miss a state that is lower only once they have moved. For the states that count it found none more than 0.03 eV lower.", "With r²SCAN+rVV10, VASP also relaxed the states that are stable or nearly so in a larger supercell, of 96 atoms whose images lie 14.5 Å apart, and corrected them likewise. That changed their energies by −0.01 eV at +1 and −0.03 eV at −1. In that cell they and the perfect crystal were last relaxed with four k-points in place of one, which by itself changed their energies by up to 0.01 eV. One more state was run in that cell, but at a charge of 0, a carrier that was held in the first cell didn't stay localised there by our test, which can be too strict, so its energy is less sure. HSE06 wasn't run in that cell, and its energies at those charges are given the same changes. Any other charge takes the change of the nearest one that was repeated.", "As the Fermi level rises through the gap, the defect's charge goes from +1 to −1. (+1/−1) lies 0.60 eV above the valence-band top and 0.75 eV below the conduction-band bottom. It takes more than one electron at once (negative U), and there the charge 0 lies 0.32 eV higher.", "Counting from the valence-band top, the study from r²SCAN+rVV10's energies, in HSE06's gap of 1.33 eV on r²SCAN's structure, has (+1/−1) at 0.59 eV.", "At a charge of +1, it has 1 As at 1.55 Å. At a charge of −1, it has 1 Al at 1.78 Å.", "The defect's own relaxation in HSE06 gained 0.01 eV at +1, 0.01 eV at 0 and 0.01 eV at −1.", "From H₂ gas at 1000 K and 1 bar, whatever else that would form, H⁺ costs 1.30 eV with the Fermi level at the valence-band top.", "The following capture's numbers are only for information, and aren't settled, since one of its two states isn't counted as stable. At a charge of 0 the defect can capture a hole from the valence-band top, which frees 0.91 eV. An atom moves by 1.5 Å or more, even to the nearest copy of the final structure. Any error in HSE06's gap passes into these energies. So this capture's relaxation probably includes a step from one well to another, which one pair of parabolas doesn't describe, and no phonon energy, Huang–Rhys factor, barrier or width is given. This capture is at the level (+1/0), 0.91 eV above the valence-band top and 0.43 eV below the conduction-band bottom. That isn't among the levels above, since the state at a charge of 0 misses being stable by 0.32 eV where it comes nearest. In that state, with one unpaired electron and 61% of the atoms' spin on three Sb, it has 2 Al at 1.80 to 1.84 Å."], "on DD-RSH-CAM": ["Our DFT code then relaxed the perfect cell and three of the defect's structures in DD-RSH-CAM, on the same lattice but without dispersion forces. The perfect cell's atoms moved by up to 0.01 Å, which gained 0.00 eV, and the defect's structures were given the same moves beforehand. The valence-band top and the gap of 1.42 eV are DD-RSH-CAM's by our DFT code for the crystal's own cell, whose atoms were relaxed likewise, but on a k-mesh and with its symmetry kept. That widened the gap by 0.01 eV. DD-RSH-CAM's share of exact exchange falls from 100% at short range to 11% at long range, which is the inverse of the crystal's electronic permittivity, and is half way between at 0.4 Å.", "At each structure's end our DFT code searched for a lower electronic state, with the net spin free. The atoms were held in that search, so it can miss a state that is lower only once they have moved. For the states that count it found none more than 0.03 eV lower.", "With r²SCAN+rVV10, VASP also relaxed the states that are stable or nearly so in a larger supercell, of 96 atoms whose images lie 14.5 Å apart, and corrected them likewise. That changed their energies by −0.01 eV at +1 and −0.03 eV at −1. In that cell they and the perfect crystal were last relaxed with four k-points in place of one, which by itself changed their energies by up to 0.01 eV. One more state was run in that cell, but at a charge of 0, a carrier that was held in the first cell didn't stay localised there by our test, which can be too strict, so its energy is less sure. DD-RSH-CAM wasn't run in that cell, and its energies at those charges are given the same changes. Any other charge takes the change of the nearest one that was repeated.", "As the Fermi level rises through the gap, the defect's charge goes from +1 to −1. (+1/−1) lies 0.63 eV above the valence-band top and 0.79 eV below the conduction-band bottom. It takes more than one electron at once (negative U), and there the charge 0 lies 0.28 eV higher.", "Counting from the valence-band top, the study from r²SCAN+rVV10's energies, in HSE06's gap of 1.3 eV, has (+1/−1) at 0.59 eV. That puts (+1/−1) 0.74 eV below HSE06's conduction-band bottom.", "At a charge of +1, it has 1 As at 1.55 Å. At a charge of −1, it has 1 Al at 1.78 Å.", "The defect's own relaxation in DD-RSH-CAM gained 0.01 eV at +1, 0.01 eV at 0 and 0.01 eV at −1.", "From H₂ gas at 1000 K and 1 bar, whatever else that would form, H⁺ costs 1.28 eV with the Fermi level at the valence-band top.", "The following capture's numbers are only for information, and aren't settled, since one of its two states isn't counted as stable. At a charge of 0 the defect can capture a hole from the valence-band top, which frees 0.91 eV. An atom moves by 1.5 Å or more, even to the nearest copy of the final structure. Any error in DD-RSH-CAM's gap passes into these energies. So this capture's relaxation probably includes a step from one well to another, which one pair of parabolas doesn't describe, and no phonon energy, Huang–Rhys factor, barrier or width is given. This capture is at the level (+1/0), 0.91 eV above the valence-band top and 0.51 eV below the conduction-band bottom. That isn't among the levels above, since the state at a charge of 0 misses being stable by 0.28 eV where it comes nearest. In that state, with one unpaired electron and 61% of the atoms' spin on three Sb, it has 2 Al at 1.80 to 1.84 Å."]}, "run_times": ["HSE06 single point, with a search for lower states, in our DFT code, 2 runs (48 to 49 atoms): 96 to 603 s each on 8 vCPUs (Intel Xeon).", "HSE06 relaxation, with a search for lower states, in our DFT code, 5 runs (48 to 49 atoms): 164 to 2,038 s each on 8 vCPUs (AMD EPYC, Intel Xeon).", "HSE06 band edges of the host in our DFT code, 2 runs (4 atoms): 21 s each on 16 vCPUs (Intel Xeon).", "HSE06 relaxation of the host's own cell in our DFT code (4 atoms): 9 s on 8 vCPUs (AMD EPYC).", "DD-RSH-CAM single point, with a search for lower states, in our DFT code, 2 runs (48 to 49 atoms): 139 to 384 s each on 8 vCPUs (AMD EPYC, Intel Xeon).", "DD-RSH-CAM relaxation, with a search for lower states, in our DFT code, 5 runs (48 to 49 atoms): 315 to 1,437 s each on 8 vCPUs (AMD EPYC, Intel Xeon).", "DD-RSH-CAM band edges of the host in our DFT code, 2 runs (4 atoms): 25 to 28 s each on 16 vCPUs (Intel Xeon).", "DD-RSH-CAM relaxation of the host's own cell in our DFT code (4 atoms): 16 s on 8 vCPUs (Intel Xeon).", "HSE06 single point of a reference in our DFT code (2 atoms): 5 s on 8 vCPUs (AMD EPYC).", "DD-RSH-CAM single point of a reference in our DFT code (2 atoms): 27 s on 8 vCPUs (Intel Xeon).", "r²SCAN+rVV10 single point, with a search for lower states, in our DFT code, 3 runs (48 to 49 atoms): 47 to 148 s each on 8 vCPUs (AMD EPYC, Intel Xeon).", "r²SCAN+rVV10 single point of a reference in our DFT code (2 atoms): 4 s on 8 vCPUs (AMD EPYC)."]}